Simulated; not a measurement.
{"step": "BH3* → BH2* + H*", "covered_by": "N(CH3)2*, 4 in the cell, or 3.6 a nm²", "face": "Mo(321)", "about": "Part of a network of reactions for the thermal atomic layer deposition of Mo on itself. The slab was cut from the crystal at rev-vdW-DF2's lattice (a = 3.149 Å), and is 8.2 Å thick, with its lowest 45% of atoms held. It has narrow (110) terraces, between close-packed steps. In rev-vdW-DF2's tests of this slab with Cl, CO and an adatom, a finer k-mesh than the energies' moved an energy of adsorption by up to 0.02 eV (0.9%), a wider cell (where the site was the same) by 0.010 eV (0.5%), and more held layers by 0.007 eV (0.4%), where the percentages are of those energies' mean size.", "method": "Plane-wave PAW DFT in our DFT code. rev-vdW-DF2 made the structures and vibrations, from starts that learned potentials proposed, and r²SCAN+rVV10, optB88-vdW and RPBE are single points on those structures. optB88-vdW is close kin to rev-vdW-DF2, so their agreement shows little. RPBE has no dispersion, so it binds large fragments too weakly, to the slab and to each other. A star marks what is adsorbed. Energies are electronic, with no zero-point energy unless they say so. PET-MAD ran with D3 dispersion. The slab is Mo66, with its lowest 30 atoms held, in a cell of 1.11 nm² by 25 Å, with a dipole correction. Its k-mesh is 2×2 shifted for structures and 3×3 for energies, which are extrapolated from a Gaussian smearing of 0.2 eV. Each energy had a search for lower electronic states. rev-vdW-DF2's also tested for a magnet, and the other methods have spin only where it found one. In a bond or a structure the slab's atoms are marked (s) and the layer's (l), and z is from the slab's highest atom under the layer alone. Atoms count as bonded within 1.22 times the sum of their covalent radii plus 0.1 Å, and hollows of different stacking aren't told apart. Wavenumbers are with the slab held still, so by the reduced mass the stretch of a bond to one of its atoms is too low, by up to about half where that atom is much the lighter. The layer is held still too, so the stretch of a heavy atom's bond to one of its light atoms can be several times too low. The layer's copies are spectators, and whatever the equation names is added to them. Every structure has that same count, which stay whole on the slab but are arranged anew, and its energy is taken against the layer alone, as its own search arranged it, which needn't be the lowest way. What is added can squeeze the spectators into the rest of a small cell, which can cost more than on a wide face at this coverage. Only a metal atom that is added, bare or in a complex, may bond to spectators, and not if one of its ligands is their like. Any other bond to one counts as another species, and so as another step. Whether such a layer would form, or last at a process's temperature, isn't tested here. Each reactant and product is at its lowest found, in a cell of its own with the whole layer.", "the_layer_alone_in_rev-vdW-DF2": {"copies_by_their_bonds": {"N to 2 Mo": 4}}, "search": "The learned potential PET-MAD began 18 scans and 40 guesses with the bonds half made, tried tops in 64 further arrangements of the spectators, and refined the lowest. DFT tried 2 of its lowest paths, and a lower one may exist. Moves between sites, of the spectators too, are taken to be faster than the step.", "known_errors": ["Against 15 barriers of small molecules on Ru, Rh, Ir and NiAl, derived from measurements (three are those of functionals that match molecular beams, one of them RPBE), the mean absolute error was 0.41 eV (46% of the mean size) in rev-vdW-DF2, 0.50 (55%) in r²SCAN+rVV10, 0.35 (39%) in optB88-vdW and 0.16 (18%) in RPBE. On average rev-vdW-DF2 put the 7 from the gas 0.56 eV (77%) too low, the 5 splittings on the surface 0.29 eV (31%) too low and the 3 recombinations 0.28 eV (22%) too high. In rev-vdW-DF2, 29 differences between them of over 0.2 eV (0.87 on average) were 58% off, and 86% had the right sign. So rev-vdW-DF2 missed our pass mark (0.2 eV and 25%, with differences under 50% off and 85% right in sign). RPBE met it. Trends between faces are barely tested. No measured case had a halogen, a precursor or a large ligand, or was on Mo or a silicide.", "That check is of clean faces. Among spectators only two values were checked, water's binding among O on Ru and CO's barrier to burning among O on Rh (with 0.44 of a layer, against the measured 0.5), and the mean absolute error was 0.18 eV (20% of the mean size) in rev-vdW-DF2, 0.33 (37%) in r²SCAN+rVV10, 0.18 (21%) in optB88-vdW and 0.27 (30%) in RPBE. These are too few for a pass.", "A lower arrangement may exist. A fragment that is no step's reactant has seldom had such a start.", "Of 161 random states and tops on covered faces, a search twice as long from another seed found one lower by over 0.1 eV for 29 (18%), by 1.12 eV at most, and only a higher one for 25. It found one for 1 of the 2 that had none.", "In 14 random cases with no spin in the narrower cells, VASP's r²SCAN+rVV10 gave the saddles' heights over their two ends within 0.008 eV of this program's on average (1.0% of their mean size), and 0.04 eV at worst."], "outcome": "The top is a saddle that was converged on DFT's forces, with a negative curvature along its mode. DFT relaxations from its two sides gave the structures before and after it. Those could stop at 0.05 eV/Å, so either may be a shelf and no true minimum.", "top_above_the_reactants_eV": {"covered": {"rev-vdW-DF2": 0.01, "r²SCAN+rVV10": 0.01, "optB88-vdW": 0.02, "RPBE": 0.02, "range": "0.01 eV, of values near zero (0.01 eV without RPBE)"}, "clean": {"rev-vdW-DF2": 0.03, "r²SCAN+rVV10": 0.03, "optB88-vdW": 0.05, "RPBE": 0.04}}, "top_above_the_free_molecule_eV": {"covered": {"rev-vdW-DF2": -2.66, "r²SCAN+rVV10": -2.92, "optB88-vdW": -2.4, "RPBE": -1.87, "range": "1.05 eV, 43% of their mean size (0.52 eV without RPBE)", "signs": "agree"}, "clean": {"rev-vdW-DF2": -2.85, "r²SCAN+rVV10": -3.09, "optB88-vdW": -2.59, "RPBE": -2.25}}, "top_above_the_products_eV": {"covered": {"rev-vdW-DF2": 0.57, "r²SCAN+rVV10": 0.69, "optB88-vdW": 0.59, "RPBE": 0.55, "range": "0.14 eV, 23% of their mean size (0.12 eV without RPBE)"}, "clean": {"rev-vdW-DF2": 0.67, "r²SCAN+rVV10": 0.77, "optB88-vdW": 0.7, "RPBE": 0.74}}, "reaction_energy_eV": {"covered": {"rev-vdW-DF2": -0.56, "r²SCAN+rVV10": -0.68, "optB88-vdW": -0.56, "RPBE": -0.53, "range": "0.15 eV, 26% of their mean size (0.12 eV without RPBE)", "signs": "agree"}, "clean": {"rev-vdW-DF2": -0.64, "r²SCAN+rVV10": -0.73, "optB88-vdW": -0.65, "RPBE": -0.7}}, "rise_of_the_top_from_the_clean_face_eV": {"rev-vdW-DF2": 0.19, "r²SCAN+rVV10": 0.17, "optB88-vdW": 0.2, "RPBE": 0.38, "range": "0.21 eV, 89% of their mean size (0.03 eV without RPBE)", "signs": "agree"}, "rates": {"about": "By transition-state theory, at kT/h over the highest in free energy of the top and the two sides, with no tunnelling, diffusion or count of equivalent paths. Where two fragments meet, a constant is per site, and is to be multiplied by both coverages. The adsorbate's atoms vibrate harmonically on a rigid slab, with imaginary modes and those under 50 cm⁻¹ raised to that, which understates the entropy of what is loosely bound. They leave out the layer's own vibrations and the entropy of its arrangements.", "°C": [200, 300, 400], "forward": "In every method its free energy only falls, so it's at the theory's ceiling of kT/h, about 1e13 per s.", "backward": {"rev-vdW-DF2_zero_point_change_to_the_top_eV": -0.04, "rev-vdW-DF2_prefactor_over_the_top_at_300_°C_per_s": "7.0e+12", "log10_rate_constant_per_s": {"rev-vdW-DF2": [6.9, 8.0, 8.8], "r²SCAN+rVV10": [5.5, 6.9, 7.8], "optB88-vdW": [6.8, 7.9, 8.7], "RPBE": [7.1, 8.2, 8.9], "range": [1.6, 1.3, 1.1], "range_without_RPBE": [1.4, 1.1, 1.0]}}, "from_the_gas": {"about": "Of an ideal gas that is trapped at every collision, and then either leaves or takes this step, on 15 sites a nm². It assumes a free way to where the path begins, which may be a ready hole in the layer, so the real chance may be orders of magnitude lower.", "collisions_per_site_and_s_at_10_Pa": [22000.0, 20000.0, 18000.0], "log10_chance_per_collision_if_the_way_in_is_free": {"rev-vdW-DF2": [0.0, 0.0, 0.0], "r²SCAN+rVV10": [0.0, 0.0, 0.0], "optB88-vdW": [0.0, 0.0, 0.0], "RPBE": [0.0, 0.0, 0.0], "range": [0.0, 0.0, 0.0], "range_without_RPBE": [0.0, 0.0, 0.0]}}}, "in_rev-vdW-DF2": {"apart": {"BH3*": "B to 4 Mo; H to 1 Mo (×3)", "BH2*": "B to 4 Mo; H to 1 Mo (×2)", "H*": "H to 2 Mo"}, "along_the_path": {"before": {"eV_against_the_top_on_the_structures_mesh": -0.02, "parting_B1–H2_Å": 1.44, "bonded": "B to 4 Mo; H to 1 Mo (×3)"}, "top": {"eV_against_the_top_on_the_structures_mesh": 0.0, "parting_B1–H2_Å": 1.67, "bonded": "B to 4 Mo; H to 2 Mo; H to 1 Mo (×2)"}, "after": {"eV_against_the_top_on_the_structures_mesh": -0.35, "parting_B1–H2_Å": 2.78, "bonded": "B to 4 Mo; H to 3 Mo; H to 1 Mo (×2)"}}, "at_the_top": {"bonds_to_the_slab_Å": {"B1–Mo(s)": [2.33, 2.34, 2.35, 2.4], "H2–Mo(s)": [1.86, 2.07], "H3–Mo(s)": [1.98], "H4–Mo(s)": [1.99]}, "own_bonds_Å": {"B1–H3": 1.29, "B1–H4": 1.28}, "bader_charge_e": -0.97, "bader_charges_e": {"B1": 0.47, "H2": -0.36, "H3": -0.54, "H4": -0.54}, "work_function_eV": {"the_layer_alone": 3.26, "with_it": 3.25}, "wavenumbers_cm-1": "495i 264 385 478 599 680 810 912 1283 1386 1897 1954", "to_the_nearest_spectators_Å": ["H3–H(l) 2.29", "H2–H(l) 2.47", "H4–C(l) 2.55"], "structure_Å": "B1 0.00 0.00 0.13; H2 -1.02 1.31 -0.09; H3 0.92 0.63 0.78; H4 -0.66 -0.54 1.09; Mo(s) 0.77 -1.39 -1.67; Mo(s) -1.27 0.52 -1.75; Mo(s) 1.76 1.08 -0.96; Mo(s) -1.15 -2.04 -0.12; Mo(s) -0.27 3.01 -1.00; H(l) 2.52 1.36 2.24; H(l) -2.60 2.14 1.62; C(l) 0.32 -2.33 2.61"}}, "doubts": ["The barrier to getting through the layer from the gas has no estimate here, and may be what limits this step."], "run_times": ["a search for a fragment's layers with the learned potential PET-MAD (156 atoms): 4,475 s on 16 vCPUs (AMD EPYC).", "anneals by molecular dynamics, and relaxations with a learned potential, and not DFT (102 atoms): 119 s on one shared H100.", "relaxations with a learned potential, and not DFT (102 atoms): 2 s on one shared H100.", "rev-vdW-DF2 relaxation of a slab in our DFT code, 4 runs (102 atoms): 130 to 244 s each on 16 vCPUs (AMD EPYC, Intel Xeon).", "rev-vdW-DF2 single point on a slab in our DFT code, with a search for lower electronic states, 3 runs (102 to 106 atoms): 28 to 578 s each on 16 vCPUs (AMD EPYC, Intel Xeon).", "a search for a fragment's poses with the learned potential PET-MAD (70 atoms): 90 s on 16 vCPUs (Intel Xeon).", "a search for a step's saddles with the learned potential PET-MAD, 2 runs (70 to 106 atoms): 574 to 907 s each on 16 vCPUs (AMD EPYC, Intel Xeon).", "a search for a fragment's poses among spectators with the learned potential PET-MAD (106 atoms): 458 s on 16 vCPUs (AMD EPYC).", "rev-vdW-DF2 search for a saddle and its ends in our DFT code, with the learned potential PET-MAD choosing the steps (106 atoms): 1,215 s on 16 vCPUs (Intel Xeon).", "r²SCAN+rVV10 single point on a slab in our DFT code, with a search for lower electronic states, 2 runs (102 to 106 atoms): 159 to 228 s each on 16 vCPUs (AMD EPYC).", "optB88-vdW single point on a slab in our DFT code, with a search for lower electronic states, 2 runs (102 to 106 atoms): 66 to 95 s each on 16 vCPUs (AMD EPYC).", "RPBE single point on a slab in our DFT code, with a search for lower electronic states, 2 runs (102 to 106 atoms): 81 to 148 s each on 16 vCPUs (AMD EPYC, Intel Xeon).", "rev-vdW-DF2 force constants of an adsorbate by finite differences in our DFT code (106 atoms): 580 s on 16 vCPUs (Intel Xeon)."]}